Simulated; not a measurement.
{"formula": "CaAg4F6", "space_group": "P1", "property": "spin–orbit splittings at the band edges", "method": {"name": "r²SCAN with spin–orbit coupling", "program": "dft", "known_error": "In our tests on 11 semiconductors with no atom heavier than tellurium, r²SCAN's split-off energies were typically 5% under the measured ones (in Carrier and Wei, arXiv:cond-mat/0403409), while its gaps are usually too narrow, and its spin splittings have had only one test against measurement (Sakano et al., arXiv:1205.3005)."}, "notes": ["The bands, and so the gap, were made self-consistent with spin–orbit coupling, with no atom moved.", "Coordinates of k are in the reciprocal axes of the conventional cell.", "The remaining notes are on the crystal's structure and ground state.", "r²SCAN puts Cu's and Ag's filled d levels too high, so such a compound's gap is typically 1 to 2 eV too narrow, and can close."], "caution": "Some of these results are doubtful; see the notes after them.", "structure": {"cell": {"a": 3.437, "b": 6.645, "c": 7.071, "alpha": 94.15, "beta": 100.74, "gamma": 92.84}, "sites": [["Ag", "1a", 0, 0, 0], ["Ag", "1a", -0.1061, 0.3175, 0.67], ["Ag", "1a", 0.5626, 0.6066, 0.9673], ["Ag", "1a", 0.6394, 0.2778, 0.2509], ["Ca", "1a", 0.3336, 0.808, 0.514], ["F", "1a", -0.1791, 0.0037, 0.4287], ["F", "1a", 0.0619, 0.3574, 1.0188], ["F", "1a", 0.4541, 0.0646, 0.7659], ["F", "1a", 0.2067, 0.7574, 0.1833], ["F", "1a", 0.2684, 0.4583, 0.4538], ["F", "1a", 0.9, 0.7034, 0.7103]], "relaxed_in": "r²SCAN", "starting_structure": "a calculated one from the Alexandria database"}, "values": {"r²SCAN_gap_without_the_coupling_eV": 1.11, "r²SCAN_gap_with_the_coupling_eV": 1.04, "valence_top_at": "near k = (−0.08, 0.04, 0.46)", "conduction_bottom_at": "Γ", "valence_spin_splitting_meV": 47, "valence_spin_splitting_coefficient_α_eV_Å": 0.17, "conduction_spin_splitting_meV": 0, "conduction_spin_splitting_coefficient_α_eV_Å": "under 0.05"}, "ground_state": {"method": "r²SCAN", "program": "dft", "energy_above_hull_meV_per_atom": 52, "magnetic_order": "none"}, "notes_on_the_results": {"notes": ["r²SCAN's gap with the coupling, 1.04 eV, is well under HSE06's with spin–orbit coupling, 2.36, which can make the spin splittings many times too large.", "Without the coupling, neither edge is a threefold level that lies clear of the other bands, so no split-off energy is given.", "Spins at the valence edge: the band's two branches lie 47 meV apart. The edge lies 0.168 Å⁻¹ from the zone-boundary point k = (0, 0, 0.5), where time reversal makes them meet, and 11 meV higher than the band there. Near that point they part by 2αk, with a linear coefficient α of 0.17 eV Å roughly along [1 0 0], 0.08 roughly along [1 0 2], and next to nothing at right angles to both. The spins mix Rashba's pattern with a radial one. Their component along any one axis makes up at most 80% of their squared length, with each direction of k weighted by its splitting squared. Rashba's pattern makes up 55% of the spins' squared length, with the same weights.", "Spins at the conduction edge: the band's two branches lie within 1 meV of each other. Near Γ they have no splitting that is linear in k, or one with a coefficient under 0.05 eV Å. The fit gives about 0.028, which is too small to be resolved here.", "The remaining notes are on the crystal's structure and ground state.", "The crystal's relaxation moved far from the starting structure."]}, "run_times": {"this_property": ["r²SCAN+SOC single point with band energies (11 atoms, 72 k-points, with a search for the band edges over many further k-points): 36 s on 16 vCPUs (AMD EPYC)."]}}